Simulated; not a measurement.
{"formula": "Tl2NpW3O12", "space_group": "R-3m", "property": "relaxed structure and formation energy", "method": {"name": "r²SCAN", "program": "dft", "known_error": "On compounds of Pa to Cm in our tests, with or without rVV10, it missed over 50 measured formation enthalpies by 0.07 to 0.08 eV per atom and 147 volumes by 2.2% on average."}, "notes": ["A learned potential took the relaxation's first steps, and DFT finished it. No distortion of lower symmetry was looked for, except any that an order of spins or orbitals brings, so the crystal may be unstable against one.", "The values with spin–orbit coupling rest on a further run, with no atom moved and the spins started along c. All the others leave it out. With Pa to Cm we haven't tested the coupling's effect on the formation energy against measurement, and it can differ much between functionals and between programs.", "The hull is built from a list of measured and predicted phases of these elements, in the same method. Most of those were relaxed by a learned potential and then loosely by DFT, which in a few left the potential's cell as it was.", "In our tests the cohesive energies of 22 transition metals missed by 0.4 eV per atom on average, and a compound carries its elements' errors in proportion.", "In our tests the cohesive energies of Th to Cm missed by up to 1 eV per atom.", "Without spin–orbit coupling, which lowers free atoms of Tl, Pb, Bi and Po, the cohesive energy is too high.", "A label such as O1 counts that element's sites, in the structure's order.", "The formation energy is relative to hcp Tl, α-Np, bcc W and O₂ molecules.", "Our list of phases has no other structure of this formula, so none was compared.", "A partly filled 5f shell has several states in r²SCAN, and a calculation can end in one that is up to 0.1 eV per atom above the lowest, with another gap and another ranking of the magnetic orders.", "The moments on neptunium are the spins alone, without the orbital moment, which opposes the spin and is usually as large or larger. The real moments on neptunium, and their order, may be quite different, or they may vanish.", "Neptunium has no stable isotope, so this crystal is radioactive.", "With spin–orbit coupling a gap in r²SCAN is usually too narrow, so it needn't be nearer the real one than the gap without.", "r²SCAN can choose the wrong magnetic order, or give one to a crystal that really has none."], "caution": "Some of these results are doubtful; see the notes after them.", "structure": {"cell": {"a": 7.365, "c": 18.899}, "sites": [["Tl", "6c", 0, 0, 0.3365], ["Np", "3a", 0, 0, 0], ["W", "9d", 0.5, 0, 0.5], ["O", "18h", 0.1201, 0.8799, 0.1787], ["O", "18h", 0.143, 0.857, 0.9324]], "relaxed_in": "r²SCAN", "before_relaxation": {"source": "a calculated one from the Alexandria database", "space_group": "R-3m", "cell": {"a": 7.46, "c": 18.998}, "sites": [["Tl", "6c", 0, 0, 0.339], ["Np", "3a", 0, 0, 0], ["W", "9d", 0.5, 0, 0.5], ["O", "18h", 0.1216, 0.8784, 0.1813], ["O", "18h", 0.1371, 0.8629, 0.9342]]}}, "values": {"formation_energy_eV_per_atom": -2.302, "energy_above_hull_meV_per_atom": 52, "cohesive_energy_eV_per_atom": 6.0, "band_gap_eV": 0.71, "gap_is_direct": false, "least_direct_gap_eV": 0.9, "density_g_per_cm3": 7.79, "volume_Å3_per_atom": 16.44, "magnetic_order": "ferromagnetic", "kind_of_order_is_decided_in_this_method": false, "net_moment_μB_per_formula_unit": 3.0, "formation_energy_with_spin_orbit_eV_per_atom": -2.274, "band_gap_with_spin_orbit_eV": 0.56, "dimensions_of_bonding": 3, "is_polar": false, "nearest_neighbours_Å": {"W–O": 1.9, "Np–O": 2.23, "Tl–O": 2.77}, "neighbours": {"Tl": "3 O at 2.77 Å [TlO₃ trigonal pyramid]", "Np": "6 O at 2.23 Å [NpO₆ octahedron]", "W": "6 O (2 at 1.90 and 4 at 1.91 Å) [WO₆ octahedron]", "O1": "2 W at 1.91 Å (148° apart)", "O2": "1 W at 1.90 Å, 1 Np at 2.23 Å and 1 Tl at 2.77 Å"}, "shortest_distances_of_other_pairs_Å": {"W–W": 3.68, "Np–W": 3.8, "Tl–W": 3.85}, "lowest_mixture_of_other_formulas": [{"formula": "Tl2W4O13", "space_group": "P1", "share_of_atoms": 0.528, "formation_energy_eV_per_atom": -2.138, "structure_is_by_analogy": true}, {"formula": "Tl2W2O7", "space_group": "P2_1/c", "share_of_atoms": 0.306, "formation_energy_eV_per_atom": -1.999, "structure_is_by_analogy": true}, {"formula": "NpO2", "space_group": "Fm-3m", "share_of_atoms": 0.167, "formation_energy_eV_per_atom": -3.689, "structure_is_from": "the Materials Project"}], "energy_above_that_mixture_meV_per_atom": 52}, "notes_on_the_results": {"notes": ["Through its 3 O, Tl shares corners with 3 Np and 3 W. Through its 6 O, Np shares corners with 6 Tl and 6 W. Through its 6 O, W shares corners with 2 Tl, 2 Np and 4 W (W–O–W 148°).", "The magnetic order is undecided, since the orders that were compared may have ended in different structures or states.", "The band gap is indirect, from Γ to the zone-boundary point k = (0, 0, 1.5). Both edges of the gap belong to the majority spin. The least direct gap within one spin lies at the zone-boundary point k = (0, 0, 1.5). r²SCAN puts the filled 5f levels of neptunium too high and the empty ones too low, so the real gap may be much wider than r²SCAN's, as it was by 1.5 to 2 eV in our tests of three dioxides. Here k is in the reciprocal axes of the conventional cell.", "Spin–orbit coupling changes the gap by at most a third, and on average narrows the direct gaps by under a third of the least one, so the bands are taken not to be inverted by it."]}, "run_times": {"relaxation_and_ground_state": ["The learned potential PET-OMat, first guess at the structure, which DFT may not use (18 atoms): 10 s on 4 vCPUs (Intel Xeon).", "r²SCAN single point, 7 runs (18 atoms): from 17 s (4×4×4 k-mesh, light settings) to 69 s (50 k-points, spin-polarised, light settings) on 4 vCPUs, summing to 3.6 min.", "r²SCAN single point, 12 runs (spin-polarised): from 14 s (36 atoms, 32 k-points, light settings) to 7.2 min (36 atoms, 72 k-points) on 16 vCPUs, summing to 28 min.", "r²SCAN single point, 2 runs (36 atoms, 150 k-points, spin-polarised): 8.5 to 9.8 min each on 32 vCPUs (Intel Xeon).", "r²SCAN relaxation, 12 runs (spin-polarised): from 63 s (18 atoms, 4×4×4 k-mesh, 5 steps) to 29 min (36 atoms, 216 k-points, 6 steps) on 16 vCPUs (Intel Xeon), summing to 85 min.", "r²SCAN relaxation, 6 runs (36 atoms, spin-polarised): from 4.5 min (72 k-points, 4 steps) to 21 min (150 k-points, 2 steps) on 32 vCPUs, summing to 71 min.", "r²SCAN single point with band energies, 3 runs (18 atoms, spin-polarised): from 52 s (48 k-points, bands at 14 k-points) to 5.8 min (5×5×5 k-mesh, bands at 115 k-points) on 16 vCPUs (Intel Xeon), summing to 12 min.", "r²SCAN+SOC single point with band energies, 2 runs (18 atoms, 48 k-points): 3.7 min (bands at 14 k-points) and 17 min (with a search for the band edges over many further k-points) on 16 vCPUs (Intel Xeon).", "Together these used 87 vCPU-hours."]}}